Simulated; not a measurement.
{"formula": "C12H9Cl2CuN3S", "space_group": "Cc", "property": "orbital make-up of the electronic states", "method": {"name": "r²SCAN+rVV10, with Löwdin's projections of the states", "program": "our DFT code", "known_error": "In our tests on 61 crystals, our DFT code and VASP agreed within 0.05 eV on a centre and 1 point on a share nine times in ten, but another choice of orbitals often changes a share by 10 to 60% of itself, and typically moves a centre by 0.1 eV, or by 0.3 for an early metal's d and 0.7 for a metal's p."}, "notes": ["Our DFT code projects the states on free atoms' orbitals, made orthogonal by Löwdin's method, and our own script averages over energy, so counts and shares are approximate.", "A shell's centre is the mean energy of the middle 80% of its filled states, over all its element's atoms, and its marks are the means around their 10% and 90% points. Its count includes its share of the bonds, so a formally empty shell has one too.", "Energies are from the valence-band top, and states are counted down to −12 eV. A shell may have gaps between its marks, so its centre is a mean and needn't be a level. Weight in a distant band can pull a mark far out, and the centre too.", "The shares of the highest filled and the lowest empty state are means over any states that are degenerate with them. Those within 0.3 eV can differ, since a flatter band nearby can outweigh that state.", "The rest of the states lies in shells that aren't named, such as most elements' outer s, or in no orbital, as between the atoms. Most metals' empty p shells aren't projected on, so their neighbours' counts and shares take in part of that weight.", "The remaining notes are on the crystal's structure and ground state.", "r²SCAN binds monovalent Cu in halides too weakly against divalent Cu and the metal, by 0.3 to 0.5 eV for each Cu atom in our tests against measurement. So it makes the real CuCl, CuBr and CuI unstable, and halides with less Cu too stable.", "Without a U, the gap in r²SCAN+rVV10 of a compound with moments on an open d shell can be several times too narrow.", "r²SCAN+rVV10 can choose the wrong magnetic order, or give one to a crystal that really has none."], "caution": "Some of these results are doubtful; see the notes after them.", "values": {"filled_shells": {"Cu 3d": {"electrons_per_atom": 9.3, "centre_eV": -2.89, "lower_mark_eV": -4.8, "upper_mark_eV": -1.5}, "C 2p": {"electrons_per_atom": 2.6, "centre_eV": -5.83, "lower_mark_eV": -9.9, "upper_mark_eV": -2.2}, "N 2p": {"electrons_per_atom": 3.4, "centre_eV": -6.02, "lower_mark_eV": -10.3, "upper_mark_eV": -2.0}, "H 1s": {"electrons_per_atom": 0.6, "centre_eV": -6.82, "lower_mark_eV": -10.4, "upper_mark_eV": -4.2}, "S 3p": {"electrons_per_atom": 3.6, "centre_eV": -4.16, "lower_mark_eV": -8.5, "upper_mark_eV": -0.3}, "Cl 3p": {"electrons_per_atom": 5.6, "centre_eV": -2.49, "lower_mark_eV": -4.2, "upper_mark_eV": -1.4}}, "shares_within_0.3_eV_of_the_valence_band_top_percent": {"S 3p": 35, "C 2p": 26, "N 2p": 21, "Cu 3d": 9, "Cl 3p": 6, "the rest": 3}, "shares_within_0.3_eV_of_the_conduction_band_bottom_percent": {"Cu 3d": 50, "Cl 3p": 21, "N 2p": 12, "C 2p": 5, "S 3p": 3, "H 1s": 1, "the rest": 7}, "shares_of_the_highest_filled_state_percent": {"S 3p": 34, "C 2p": 23, "N 2p": 19, "Cu 3d": 13, "Cl 3p": 9, "the rest": 3}, "shares_of_the_lowest_empty_state_percent": {"Cu 3d": 52, "Cl 3p": 21, "N 2p": 12, "C 2p": 6, "H 1s": 1, "S 3p": 1, "the rest": 8}, "other_spins_edge_below_the_valence_band_top_eV": 0.02, "other_spins_edge_above_the_conduction_band_bottom_eV": 0.96, "top_and_bottom_have_opposite_spins": false}, "structure": {"cell": {"a": 8.982, "b": 22.102, "c": 6.896, "beta": 116.38}, "sites": [["Cu", "4a", -0.0004, 0.0826, -0.0081], ["C", "4a", 0.0203, 0.4204, 0.7678], ["C", "4a", 0.0708, 0.3611, 0.7638], ["C", "4a", 0.1019, 0.1721, 0.5186], ["C", "4a", 0.1574, 0.1142, 0.596], ["C", "4a", 0.2159, 0.2169, 0.535], ["C", "4a", 0.2808, 0.0076, 0.183], ["C", "4a", 0.2865, 0.1694, 0.1168], ["C", "4a", 0.3262, 0.1003, 0.6781], ["C", "4a", 0.352, 0.0683, 0.1942], ["C", "4a", 0.3837, 0.2029, 0.619], ["C", "4a", 0.4394, 0.1444, 0.6876], ["C", "4a", 0.4531, 0.1844, 0.1888], ["N", "4a", 0.1191, 0.0053, 0.1059], ["N", "4a", 0.2371, 0.1128, 0.1191], ["N", "4a", 0.3821, 0.0411, 0.745], ["H", "4a", 0.0701, 0.3669, 0.2493], ["H", "4a", 0.1124, 0.4562, 0.8253], ["H", "4a", 0.1744, 0.2624, 0.479], ["H", "4a", 0.2015, 0.3516, 0.8187], ["H", "4a", 0.1889, 0.2031, 0.0536], ["H", "4a", 0.471, 0.2375, 0.6253], ["H", "4a", 0.4868, 0.2313, 0.1861], ["H", "4a", 0.4704, 0.3178, 0.951], ["H", "4a", 0.5082, 0.0354, 0.8144], ["S", "4a", 0.0169, 0.0598, 0.605], ["Cl", "4a", 0.2767, 0.4506, 0.5305], ["Cl", "4a", 0.3778, 0.3327, 0.3175]], "relaxed_in": "r²SCAN+rVV10", "starting_structure": "a measured one from the Crystallography Open Database"}, "ground_state": {"method": "r²SCAN+rVV10", "program": "our DFT code", "energy_above_hull_meV_per_atom": 274, "magnetic_order": "ferromagnetic", "kind_of_order_is_decided_in_this_method": false}, "notes_on_the_results": {"notes": ["What a shell has below the lowest energy that is counted, as in the 2s bands of N, O and F, is left out, so its count can be short. That limit may run through a band here, so the marks and centres of N 2p and H 1s may depend on it.", "The remaining notes are on the crystal's structure and ground state.", "The magnetic order is undecided, since the lowest states are too close to rank with confidence."]}, "run_times": {"this_property": ["Our DFT code, r²SCAN+rVV10 single point with density of states (56 atoms, 5×5×5 k-mesh, 9×9×9 k-mesh for the density of states, spin-polarised): 15 min on 16 vCPUs (AMD EPYC)."]}}